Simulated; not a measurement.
{"formula": "CsLuCdTe3", "space_group": "Cmcm", "property": "infrared spectrum", "method": {"name": "r²SCAN+rVV10, from the harmonic vibrations at Γ and the Born charges, with the response to a field in r²SCAN", "program": "dft", "known_error": "In our tests of r²SCAN on 200 measured infrared and Raman lines of 41 crystals, half of the frequencies were within 1.6% and nine in ten within 7%, soft ones worst, but no intensity was compared with a measurement."}, "notes": ["By symmetry, the optical modes are 5Ag + 4B1g + B2g + 5B3g, seen in Raman spectra alone; 6B1u + 6B2u + 4B3u, seen in infrared spectra alone; and 2Au, seen in neither.", "Only a few kinds of bond are examined in naming a mode's motion, so it may also stretch others.", "The lines are at their harmonic, transverse frequencies. Stability away from Γ wasn't calculated. Intensities are areas, averaged over directions and for a mole of the formula as it's written. A relative one has the largest as 100, and is null where symmetry forbids the line. Brackets give the direction of the field that is absorbed. Only the main shares of the kinetic energy are given.", "The values leave out spin–orbit coupling.", "The remaining notes are on the crystal's structure and ground state.", "The gap in r²SCAN+rVV10 is typically 20 to 30% too narrow, by our tests.", "With spin–orbit coupling a gap in r²SCAN+rVV10 is usually too narrow, so it needn't be nearer the real one than the gap without."], "caution": "Some of these results are doubtful; see the notes after them.", "values": {"infrared_active_lines": 16, "strongest_line_cm-1": 96, "its_intensity_km_per_mol": 236, "total_intensity_km_per_mol": 688, "highest_polar_longitudinal_frequency_cm-1": 178, "lines": [{"frequency_cm-1": 32, "symmetry": "B1u (∥ c)", "relative_intensity": 0, "raman_active": false, "kinetic_energy": "Te 40%, Lu 33%, Cs 26%"}, {"frequency_cm-1": 38, "symmetry": "Au", "relative_intensity": null, "raman_active": false, "kinetic_energy": "Te 55%, Lu 45%"}, {"frequency_cm-1": 39, "symmetry": "B1g", "relative_intensity": null, "raman_active": true, "kinetic_energy": "Cs 52%, Cd 24%, Te 24%"}, {"frequency_cm-1": 40, "symmetry": "Ag", "relative_intensity": null, "raman_active": true, "kinetic_energy": "Te 39%, Cd 36%, Cs 25%"}, {"frequency_cm-1": 48, "symmetry": "B3g", "relative_intensity": null, "raman_active": true, "kinetic_energy": "Cs 93%"}, {"frequency_cm-1": 49, "symmetry": "B3u (∥ a)", "relative_intensity": 0, "raman_active": false, "kinetic_energy": "Te 32%, Cs 27%, Lu 25%"}, {"frequency_cm-1": 54, "symmetry": "B1u (∥ c)", "relative_intensity": 2, "raman_active": false, "kinetic_energy": "Cs 50%, Te 28%, Lu 23%"}, {"frequency_cm-1": 55, "symmetry": "B3u (∥ a)", "relative_intensity": 0, "raman_active": false, "kinetic_energy": "Cs 55%, Cd 27%, Te 18%"}, {"frequency_cm-1": 55, "symmetry": "B1g", "relative_intensity": null, "raman_active": true, "kinetic_energy": "Cs 44%, Cd 34%, Te 23%"}, {"frequency_cm-1": 56, "symmetry": "B2u (∥ b)", "relative_intensity": 3, "raman_active": false, "kinetic_energy": "Te 45%, Cd 24%, Lu 21%"}, {"frequency_cm-1": 60, "symmetry": "B3g", "relative_intensity": null, "raman_active": true, "kinetic_energy": "Te 60%, Cd 37%"}, {"frequency_cm-1": 64, "symmetry": "Ag", "relative_intensity": null, "raman_active": true, "kinetic_energy": "Cs 72%, Te 17%"}, {"frequency_cm-1": 67, "symmetry": "B1u (∥ c)", "relative_intensity": 16, "raman_active": false, "kinetic_energy": "Lu 35%, Te 34%, Cd 24%"}, {"frequency_cm-1": 70, "symmetry": "B2u (∥ b)", "relative_intensity": 12, "raman_active": false, "kinetic_energy": "Cs 72%, Te 16%"}, {"frequency_cm-1": 84, "symmetry": "B2g", "relative_intensity": null, "raman_active": true, "kinetic_energy": "Te 100%"}, {"frequency_cm-1": 86, "symmetry": "B1g", "relative_intensity": null, "raman_active": true, "kinetic_energy": "Te 96%"}, {"frequency_cm-1": 87, "symmetry": "B2u (∥ b)", "relative_intensity": 0, "raman_active": false, "kinetic_energy": "Lu 84%"}, {"frequency_cm-1": 96, "symmetry": "Au", "relative_intensity": null, "raman_active": false, "kinetic_energy": "Lu 55%, Te 45%"}, {"frequency_cm-1": 96, "symmetry": "B3u (∥ a)", "relative_intensity": 100, "raman_active": false, "kinetic_energy": "Lu 53%, Te 46%"}, {"frequency_cm-1": 97, "symmetry": "B3g", "relative_intensity": null, "raman_active": true, "kinetic_energy": "Te 95%"}, {"frequency_cm-1": 100, "symmetry": "B1u (∥ c)", "relative_intensity": 92, "raman_active": false, "kinetic_energy": "Te 62%, Lu 29%"}, {"frequency_cm-1": 110, "symmetry": "Ag", "relative_intensity": null, "raman_active": true, "kinetic_energy": "Te 97%"}, {"frequency_cm-1": 120, "symmetry": "B1u (∥ c)", "relative_intensity": 2, "raman_active": false, "kinetic_energy": "Lu 51%, Te 46%"}, {"frequency_cm-1": 120, "symmetry": "B3g", "relative_intensity": null, "raman_active": true, "kinetic_energy": "Te 98%"}, {"frequency_cm-1": 125, "symmetry": "B2u (∥ b)", "relative_intensity": 2, "raman_active": false, "kinetic_energy": "Te 95%"}, {"frequency_cm-1": 129, "symmetry": "B2u (∥ b)", "relative_intensity": 8, "raman_active": false, "kinetic_energy": "Lu 51%, Te 45%"}, {"frequency_cm-1": 131, "symmetry": "Ag", "relative_intensity": null, "raman_active": true, "kinetic_energy": "Te 94%"}, {"frequency_cm-1": 134, "symmetry": "B1g", "relative_intensity": null, "raman_active": true, "kinetic_energy": "Te 58%, Cd 42%", "motion": "stretches Cd–Te"}, {"frequency_cm-1": 135, "symmetry": "B3u (∥ a)", "relative_intensity": 22, "raman_active": false, "kinetic_energy": "Te 57%, Cd 43%", "motion": "stretches Cd–Te"}, {"frequency_cm-1": 145, "symmetry": "Ag", "relative_intensity": null, "raman_active": true, "kinetic_energy": "Te 52%, Cd 48%", "motion": "stretches Cd–Te"}, {"frequency_cm-1": 164, "symmetry": "B2u (∥ b)", "relative_intensity": 17, "raman_active": false, "kinetic_energy": "Te 46%, Cd 38%, Lu 16%", "motion": "stretches Cd–Te"}, {"frequency_cm-1": 170, "symmetry": "B3g", "relative_intensity": null, "raman_active": true, "kinetic_energy": "Cd 55%, Te 44%", "motion": "stretches Cd–Te"}, {"frequency_cm-1": 172, "symmetry": "B1u (∥ c)", "relative_intensity": 15, "raman_active": false, "kinetic_energy": "Cd 49%, Te 43%", "motion": "stretches Cd–Te"}]}, "structure": {"cell": {"a": 4.438, "b": 16.738, "c": 11.662}, "sites": [["Cs", "4c", 0, 0.2507, 0.25], ["Lu", "4a", 0, 0, 0], ["Cd", "4c", 0, 0.5422, 0.25], ["Te", "4c", 0, 0.9365, 0.25], ["Te", "8f", 0, 0.3771, 0.5419]], "relaxed_in": "r²SCAN+rVV10", "starting_structure": "a measured one from the Crystallography Open Database"}, "ground_state": {"method": "r²SCAN+rVV10", "program": "dft", "energy_above_hull_meV_per_atom": 0, "magnetic_order": "none"}, "notes_on_the_results": {"notes": ["The second strongest line, at 100 cm⁻¹, is 92% as strong as the strongest, so a small error could make them change places.", "The Born charges, as means over directions and each element's atoms, are 1.42 for Cs, 3.46 for Lu, 1.57 for Cd and −2.15 for Te. A line's dipole needn't follow from the mean Born charges, since their principal values run from 1.08 to 1.89 for Cs, from 1.67 to 4.45 for Lu, from 0.82 to 2.02 for Cd and from −3.18 to −1.21 for Te."]}, "run_times": {"this_property": ["r²SCAN+rVV10 finite-difference Γ-point phonons with their ground state (12 atoms, 48 k-points): 98 s on 16 vCPUs (AMD EPYC).", "r²SCAN DFPT permittivity and Born charges with their ground state (12 atoms, 48 k-points, 216-point k-mesh for the density and further k-points of its own for the field's response): 5.1 min on 16 vCPUs (Intel Xeon).", "Together these used 1.8 vCPU-hours."]}}